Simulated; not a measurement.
{"formula": "Cu2MnHfS4", "space_group": "I-42m", "property": "phonon spectrum", "method": {"name": "harmonic phonons by finite displacements in r²SCAN", "program": "The DFT code for the forces and phonopy 4.13 for the interpolation, with our own scripts for the force constants and sums", "known_error": "In our tests of r²SCAN on magnetic insulators, mostly with a U, the highest optical frequency at Γ, without any longitudinal shift, was typically 1% from the measured one and at worst 35% (17 crystals), and the entropy, which lacks the spins' part, up to 22% too low (4)."}, "notes": ["The force constants are from frozen waves at 5 distinct wavevectors, on a superlattice that is at least 10 Å across.", "Its magnetic state has less symmetry than its space group, as has any distortion that comes with it, which can split modes, and where it makes two kinds of one named point, the softer is listed.", "The LO–TO splitting is from Born charges and ε∞ found by perturbation theory with PBEsol+U, on the crystal as relaxed in PBEsol+U, with a U of 3.9 eV on Mn, so the longitudinal modes and the highest frequency are less sure than the rest.", "The sums over the modes are given whether or not the crystal survives to each temperature, and leave out anharmonicity, thermal expansion and the spins' part.", "An instability between the calculated wavevectors could be missed, as could a weak one to a uniform strain.", "The Debye temperature is that of a Debye spectrum with the same mean frequency, and can lie far from the usual one, which rests on the sound waves.", "The dispersion's lines are in the reciprocal axes of the conventional cell, and run from Γ up to the wave that doubles the primitive cell. A point with * is interpolated, which is least sure for the lowest branches, and can make a real mode imaginary. At ζ = 0 the longitudinal modes have their shift for that direction. The moments make some equivalent directions unlike. Each line is only one of those, and its indices don't say which.", "Wavevectors q are in the reciprocal axes of the conventional cell.", "The values leave out spin–orbit coupling.", "The remaining notes are on the crystal's structure and ground state.", "r²SCAN can choose the wrong magnetic order, or give one to a crystal that really has none."], "caution": "The crystal's structure or ground state is in some doubt; see the notes after the results.", "structure": {"cell": {"a": 5.499, "c": 10.683}, "sites": [["Cu", "4d", 0, 0.5, 0.25], ["Mn", "2a", 0, 0, 0], ["Hf", "2b", 0, 0, 0.5], ["S", "8i", 0.2499, 0.2499, 0.1326]], "relaxed_in": "r²SCAN", "starting_structure": "a calculated one from the Alexandria database"}, "values": {"has_imaginary_modes": false, "highest_frequency_cm-1": 375, "optical_frequencies_at_gamma_cm-1": [54, 64, 64, 83, 85, 85, 136, 156, 156, 240, 241, 270, 275, 281, 283, 290, 291, 346, 346, 351, 370], "frequencies_at_zone_boundary_cm-1": {"q = (1/2, 1/2, 0)": [46, 48, 49, 56, 57, 57, 63, 87, 129, 135, 141, 147, 240, 249, 255, 266, 272, 286, 297, 297, 347, 348, 366, 374], "q = (0, 0, 1)": [47, 48, 48, 56, 56, 67, 84, 84, 105, 123, 157, 157, 239, 239, 254, 264, 287, 288, 289, 292, 348, 349, 368, 375], "q = (1/2, 0, 1/2)": [49, 50, 60, 66, 67, 70, 82, 86, 112, 136, 142, 143, 245, 252, 260, 263, 270, 289, 289, 297, 346, 360, 366, 370]}, "dispersion_cm-1": {"(ζ, 0, 0)": {"ζ = 0": [0, 0, 0, 54, 64, 65, 83, 85, 86, 136, 156, 156, 241, 247, 270, 275, 281, 283, 290, 297, 346, 351, 368, 370], "ζ = 1/4*": [28, 39, 55, 60, 64, 72, 75, 85, 85, 138, 149, 151, 244, 253, 265, 266, 279, 280, 293, 299, 345, 354, 367, 371], "ζ = 1/2*": [47, 56, 58, 64, 69, 72, 79, 86, 111, 137, 137, 146, 249, 250, 254, 266, 276, 281, 294, 295, 346, 361, 365, 370], "ζ = 3/4*": [49, 54, 57, 59, 64, 69, 80, 86, 110, 125, 150, 154, 240, 244, 254, 267, 282, 285, 290, 293, 348, 356, 369, 370], "ζ = 1": [47, 48, 48, 56, 56, 67, 84, 84, 105, 123, 157, 157, 239, 239, 254, 264, 287, 288, 289, 292, 348, 349, 368, 375]}, "(ζ, ζ, 0)": {"ζ = 0": [0, 0, 0, 54, 64, 65, 83, 85, 86, 136, 156, 156, 241, 247, 270, 275, 281, 283, 290, 297, 346, 351, 368, 370], "ζ = 1/8*": [18, 25, 48, 55, 65, 67, 79, 83, 86, 137, 153, 153, 242, 250, 267, 271, 279, 282, 292, 299, 346, 349, 369, 371], "ζ = 1/4*": [33, 47, 54, 62, 64, 72, 76, 81, 95, 141, 145, 147, 243, 257, 259, 264, 275, 282, 295, 301, 347, 347, 370, 371], "ζ = 3/8*": [42, 51, 57, 58, 60, 62, 64, 85, 119, 137, 141, 147, 242, 251, 258, 263, 273, 284, 297, 299, 347, 347, 368, 373], "ζ = 1/2": [46, 48, 49, 56, 57, 57, 63, 87, 129, 135, 141, 147, 240, 249, 255, 266, 272, 286, 297, 297, 347, 348, 366, 374]}, "(0, 0, ζ)": {"ζ = 0": [0, 0, 0, 54, 64, 64, 83, 85, 85, 136, 156, 156, 240, 241, 270, 275, 283, 290, 291, 293, 346, 346, 369, 370], "ζ = 1/4*": [16, 16, 34, 53, 64, 64, 82, 85, 85, 135, 156, 156, 240, 240, 266, 279, 280, 290, 290, 294, 346, 346, 368, 371], "ζ = 1/2*": [30, 30, 51, 62, 62, 62, 80, 84, 84, 133, 156, 157, 240, 240, 260, 273, 283, 289, 290, 293, 347, 347, 368, 373], "ζ = 3/4*": [41, 42, 49, 59, 59, 69, 84, 84, 94, 128, 157, 157, 239, 239, 256, 267, 286, 288, 289, 293, 348, 348, 368, 374], "ζ = 1": [47, 48, 48, 56, 56, 67, 84, 84, 105, 123, 157, 157, 239, 239, 254, 264, 287, 288, 289, 292, 348, 349, 368, 375]}}, "density_of_states": {"bin_width_cm-1": 20, "percent_of_modes": [0, 2, 13, 14, 6, 2, 5, 8, 0, 0, 0, 0, 12, 8, 13, 0, 0, 8, 8]}, "mean_frequency_cm-1": 193, "mean_frequency_by_element_cm-1": {"Cu": 107, "Mn": 158, "Hf": 119, "S": 264}, "debye_temperature_of_the_mean_frequency_K": 371, "widest_gap_cm-1": 82, "branch_groups": [{"branches": 12, "range_cm-1": [0, 157], "kinetic_energy_percent": {"Cu": 45, "Hf": 21, "Mn": 18, "S": 17}}, {"branches": 8, "range_cm-1": [239, 301], "kinetic_energy_percent": {"S": 81, "Mn": 10}}, {"branches": 4, "range_cm-1": [345, 375], "kinetic_energy_percent": {"S": 88, "Hf": 12}}], "zero_point_energy_meV_per_atom": 36.0, "vibrational_free_energy_meV_per_atom": {"50 K": 35, "100 K": 30, "200 K": 10, "298 K": -20, "600 K": -154, "1000 K": -390}, "vibrational_entropy_J_per_K_mol_atoms": {"50 K": 5.3, "100 K": 12.8, "200 K": 25.0, "298 K": 33.7, "600 K": 50.3, "1000 K": 62.8}, "isochoric_heat_capacity_J_per_K_mol_atoms": {"50 K": 8.0, "100 K": 14.2, "200 K": 20.6, "298 K": 22.7, "600 K": 24.4, "1000 K": 24.7}, "isochoric_specific_heat_at_298_K_J_per_g_K": 0.372, "mean_on_site_force_constant_N_per_m": {"Cu": 58, "Mn": 106, "Hf": 271, "S": 149}, "rms_displacement_along_one_axis_at_298_K_Å": {"Cu": 0.151, "Mn": 0.126, "Hf": 0.102, "S": 0.116}, "rms_displacement_along_one_axis_at_0_K_Å": {"Cu": 0.058, "Mn": 0.053, "Hf": 0.036, "S": 0.053}, "rms_displacement_by_axis_at_298_K_Å": {"Cu": {"c": 0.173, "perpendicular to c": 0.139}, "Mn": {"c": 0.125, "perpendicular to c": 0.127}, "Hf": {"c": 0.104, "perpendicular to c": 0.101}, "S": {"c": 0.11, "perpendicular to c": 0.119}}}, "ground_state": {"method": "r²SCAN", "program": "dft", "energy_above_hull_meV_per_atom": 62, "magnetic_order": "antiferromagnetic"}, "notes_on_the_results": {"notes": ["The optical frequencies at Γ are without the shift of the longitudinal modes, which takes none above the highest.", "The zone's boundary is listed only where a wave doubles the cell. The softest mode there has 39% of its kinetic energy on Cu, 28% on Mn, 24% on S and 10% on Hf. Mn moves furthest.", "The forces are those of its calculated antiferromagnetic order at 0 K.", "The remaining notes are on the crystal's structure and ground state.", "Without a U, the gap in r²SCAN of a compound with moments on an open d shell can be several times too narrow."]}, "run_times": {"this_property": ["r²SCAN single point (16 atoms, 64 k-points, spin-polarised): 41 s on 4 vCPUs (AMD EPYC).", "r²SCAN single point, 62 runs (spin-polarised): from 19 s (16 atoms, 64 k-points) to 2.1 min (32 atoms, 32 k-points) on 16 vCPUs, summing to 61 min.", "PBEsol+U single point, 2 runs (16 atoms, spin-polarised): 12 s (36 k-points) and 26 s (128 k-points) on 4 vCPUs (AMD EPYC).", "PBEsol+U relaxation (16 atoms, 36 k-points, spin-polarised, 6 steps): 12 s on 16 vCPUs (AMD EPYC).", "PBEsol+U single point with band energies (16 atoms, 128 k-points, bands at 53 k-points, spin-polarised): 27 s on 16 vCPUs (Intel Xeon).", "PBEsol+U single point with band energies (16 atoms, 128 k-points, bands at 8 k-points, spin-polarised): 93 s on 4 vCPUs (Intel Xeon).", "PBEsol+U DFPT permittivity and Born charges with their ground state (16 atoms, 72 k-points, further k-points of its own for the field's response, spin-polarised): 54 s on 16 vCPUs (AMD EPYC).", "phonopy, phonon spectrum and thermal properties from given force constants (8 atoms): 3 s on 4 vCPUs (AMD EPYC).", "phonopy, phonon density of states from given force constants (8 atoms): 2 s on 4 vCPUs (AMD EPYC).", "phonopy, phonon dispersion from given force constants (8 atoms): 2 s on 4 vCPUs (AMD EPYC).", "Together these used 17 vCPU-hours."]}}